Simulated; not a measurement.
{"step": "CH3C(CH2)CH3* → CH3C(CH)CH3* + H*", "face": "W(110)", "about": "Part of a network of reactions for the thermal atomic layer deposition of W on itself. The slab was cut from the crystal at rev-vdW-DF2's lattice (a = 3.172 Å), and is 6.7 Å thick, with its lowest 50% of atoms held. In rev-vdW-DF2's tests of this slab with Cl, CO and an adatom, a finer k-mesh than the energies' moved an energy of adsorption by up to 0.04 eV (2.1%), a wider cell (where the site was the same) by 0.010 eV (0.5%), and more held layers by 0.02 eV (0.8%), where the percentages are of those energies' mean size.", "method": "Plane-wave PAW DFT in our DFT code. rev-vdW-DF2 made the structures and vibrations, from starts that learned potentials proposed, and r²SCAN+rVV10, optB88-vdW and RPBE are single points on those structures. optB88-vdW is close kin to rev-vdW-DF2, so their agreement shows little, and RPBE has no dispersion, so it binds large fragments too weakly. A star marks what is adsorbed. Each fragment is alone in its cell on a clean face, where a film that grows is crowded and rough. Energies are electronic, with no zero-point energy unless they say so. The slab is W64, with its lowest 32 atoms held, in a cell of 1.14 nm² by 25 Å, with a dipole correction. Its k-mesh is 3×3 for structures and 3×3 for energies, which are extrapolated from a Gaussian smearing of 0.2 eV. Each energy had a search for lower electronic states. rev-vdW-DF2's also tested for a magnet, and the other methods have spin only where it found one. Wavenumbers are with the slab held still, so by the reduced mass the stretch of a bond to one of its atoms is too low, by up to about half where that atom is much the lighter. Reactants and products are each at their lowest found, and apart, from runs that aren't among those timed here. Free molecules and solids were relaxed in rev-vdW-DF2 too, in cells and meshes of their own, and each method has one cutoff for them and the slab. Atoms count as bonded within 1.22 times the sum of their covalent radii plus 0.1 Å, and hollows of different stacking aren't told apart.", "search": "The learned potential PET-MAD began 18 scans and 40 guesses with the bonds half made, and refined the lowest, which it also tried at 24 other places. Another learned potential climbed from 32 copies of the lowest tops. DFT tried 3 of the lowest paths, and a lower one may exist. Moves between sites and conformers are taken to be faster than the step. One calculator jumped between all these structures, which is the likely cause of any warning on its trajectory's energy.", "known_errors": ["Against 15 barriers of small molecules on Ru, Rh, Ir and NiAl, derived from measurements (three are those of functionals that match molecular beams, one of them RPBE), the mean absolute error was 0.41 eV (46% of the mean size) in rev-vdW-DF2, 0.50 (55%) in r²SCAN+rVV10, 0.35 (39%) in optB88-vdW and 0.16 (18%) in RPBE. On average rev-vdW-DF2 put the 7 from the gas 0.56 eV (77%) too low, the 5 splittings on the surface 0.29 eV (31%) too low and the 3 recombinations 0.28 eV (22%) too high. In rev-vdW-DF2, 29 differences between them of over 0.2 eV (0.87 on average) were 58% off, and 86% had the right sign. So rev-vdW-DF2 missed our pass mark (0.2 eV and 25%, with differences under 50% off and 85% right in sign). RPBE met it. Trends between faces are barely tested. No measured case had a halogen, a precursor or a large ligand, or was on Mo or a silicide.", "A random 162 steps were searched again on PET-MAD alone, about three times as hard and from another seed. In rev-vdW-DF2 its top was over 0.1 eV lower (about 14% of a typical barrier) in 24, and that much higher in 11. Only 10 of the lower ones were converged saddles that lead to the products, and those were at most 0.5 eV lower.", "As a test of the program alone, VASP made r²SCAN+rVV10 single points on the same structures for 1099 steps of smaller fragments without spin. Its barriers differed from our DFT code's by a mean 0.004 eV (0.6% of their mean size), and by at most 0.03."], "outcome": "The top is a saddle that was converged on DFT's forces, with a negative curvature along its mode. DFT relaxations from its two sides gave the structures before and after it. Those could stop at 0.05 eV/Å, so either may be a shelf and no true minimum.", "top_above_the_reactants_eV": {"rev-vdW-DF2": 0.44, "r²SCAN+rVV10": 0.46, "optB88-vdW": 0.47, "RPBE": 0.47, "range": "0.03 eV, 7% of their mean size (0.03 eV without RPBE)"}, "top_above_the_free_molecule_eV": {"rev-vdW-DF2": -1.27, "r²SCAN+rVV10": -1.56, "optB88-vdW": -1.11, "RPBE": -0.03, "range": "1.53 eV, 154% of their mean size (0.45 eV without RPBE)", "signs": "too near zero to tell"}, "reaction_energy_eV": {"rev-vdW-DF2": -0.49, "r²SCAN+rVV10": -0.59, "optB88-vdW": -0.45, "RPBE": -0.48, "range": "0.14 eV, 28% of their mean size (0.14 eV without RPBE)", "signs": "agree"}, "rates": {"about": "By transition-state theory, at kT/h over the highest in free energy of the top and the two sides, with no tunnelling, diffusion or count of equivalent paths. Where two fragments meet, a constant is per site, and is to be multiplied by both coverages. The adsorbate's atoms vibrate harmonically on a rigid slab, with imaginary modes and those under 50 cm⁻¹ raised to that, which understates the entropy of what is loosely bound.", "°C": [200, 300, 400], "forward": {"rev-vdW-DF2_zero_point_change_to_the_top_eV": -0.14, "rev-vdW-DF2_prefactor_over_the_top_at_300_°C_per_s": "1.1e+13", "log10_rate_constant_per_s": {"rev-vdW-DF2": [9.9, 10.5, 11.0], "r²SCAN+rVV10": [9.6, 10.3, 10.8], "optB88-vdW": [9.5, 10.2, 10.7], "RPBE": [9.5, 10.2, 10.7], "range": [0.4, 0.3, 0.3], "range_without_RPBE": [0.4, 0.3, 0.3]}}, "backward": {"rev-vdW-DF2_zero_point_change_to_the_top_eV": -0.03, "rev-vdW-DF2_prefactor_over_the_top_at_300_°C_per_s": "1.4e+13", "log10_rate_constant_per_s": {"rev-vdW-DF2": [3.5, 5.3, 6.5], "r²SCAN+rVV10": [2.2, 4.2, 5.6], "optB88-vdW": [3.6, 5.3, 6.5], "RPBE": [3.3, 5.1, 6.4], "range": [1.4, 1.1, 0.9], "range_without_RPBE": [1.4, 1.1, 0.9]}}, "from_the_gas": {"about": "Of an ideal gas that is trapped at every collision, and then either leaves or takes this step, on 15 sites a nm².", "collisions_per_site_and_s_at_10_Pa": [11000.0, 9800.0, 9000.0], "log10_chance_per_collision": {"rev-vdW-DF2": [0.0, 0.0, 0.0], "r²SCAN+rVV10": [0.0, 0.0, 0.0], "optB88-vdW": [0.0, 0.0, 0.0], "RPBE": [-2.8, -3.0, -3.2], "range": [2.8, 3.0, 3.2], "range_without_RPBE": [0.0, 0.0, 0.0]}}}, "in_rev-vdW-DF2": {"apart": {"CH3C(CH2)CH3*": "C to 3 W; H to 1 W; C to 1 W", "CH3C(CH)CH3*": "C to 3 W; H to 1 W (×2); C to 1 W", "H*": "H to 3 W"}, "along_the_path": {"before": {"eV_against_the_top_on_the_structures_mesh": -0.43, "parting_C1–H3_Å": 1.16, "bonded": "C to 3 W; H to 1 W; C to 1 W"}, "top": {"eV_against_the_top_on_the_structures_mesh": 0.0, "parting_C1–H3_Å": 1.71, "bonded": "C to 3 W; H to 1 W (×3); C to 1 W"}, "after": {"eV_against_the_top_on_the_structures_mesh": -0.91, "parting_C1–H3_Å": 3.12, "bonded": "C to 3 W; H to 1 W (×2); H to 3 W; C to 1 W"}}, "at_the_top": {"bonds_to_the_slab_Å": {"C1–W(s)": [2.23, 2.24, 2.27], "H2–W(s)": [2.05], "H3–W(s)": [1.79], "C4–W(s)": [2.31], "H7–W(s)": [2.15]}, "own_bonds_Å": {"C1–H2": 1.16, "C1–C4": 1.46, "C4–C5": 1.51, "C4–C9": 1.52}, "bader_charge_e": -0.94, "bader_charges_e": {"C1": -0.62, "C4": -0.14, "C5": 0.01, "C9": 0.02}, "work_function_eV": {"clean": 5.02, "with_it": 4.45}, "d_band_centre_of_the_bonded_atoms_when_clean_eV": 0.0, "largest_move_of_a_slab_atom_Å": 0.09, "wavenumbers_cm-1": "743i 88 128 169 222 232 245 277 333 376 428 498 525 784 839 912 959 987 1022 1102 1202 1270 1312 1348 1375 1420 1429 1464 1678 2345 2628 2875 2892 2968 3003 3021", "structure_Å": "C1 0.00 0.00 1.54; H2 -0.90 0.57 1.99; H3 -0.60 -1.57 1.85; C4 1.22 0.29 2.28; C5 2.03 -0.88 2.80; H6 1.58 -1.29 3.73; H7 2.02 -1.79 2.13; H8 3.07 -0.60 3.01; C9 1.17 1.43 3.28; H10 2.18 1.83 3.46; H11 0.54 2.26 2.93; H12 0.78 1.08 4.26; W(s) -1.31 0.98 0.02; W(s) -0.34 -1.66 0.07; W(s) 1.48 0.90 0.07; W(s) 2.47 -1.71 0.03"}}, "notes": ["No barrier was sought between the gas and its adsorbed state."], "run_times": ["a search for a fragment's poses with the learned potential PET-MAD (76 atoms): 493 s on 16 vCPUs (Intel Xeon).", "a search for a step's saddles with the learned potential PET-MAD (76 atoms): 974 s on 16 vCPUs (Intel Xeon).", "rev-vdW-DF2 search for a saddle and its ends in our DFT code, with the learned potential PET-MAD choosing the steps, 2 runs (76 atoms): 665 to 1,509 s each on 16 vCPUs (AMD EPYC, Intel Xeon).", "rev-vdW-DF2 relaxation of a slab in our DFT code (64 atoms): 78 s on 16 vCPUs (Intel Xeon).", "rev-vdW-DF2 single point on a slab in our DFT code, with a search for lower electronic states, 3 runs (64 to 76 atoms): 122 to 372 s each on 16 vCPUs (AMD EPYC, Intel Xeon).", "r²SCAN+rVV10 single point on a slab in our DFT code, with a search for lower electronic states, 2 runs (64 to 76 atoms): 151 to 203 s each on 16 vCPUs (AMD EPYC).", "optB88-vdW single point on a slab in our DFT code, with a search for lower electronic states, 2 runs (64 to 76 atoms): 45 to 72 s each on 16 vCPUs (AMD EPYC).", "RPBE single point on a slab in our DFT code, with a search for lower electronic states, 2 runs (64 to 76 atoms): 29 to 42 s each on 16 vCPUs (AMD EPYC).", "searches for saddles and their ends with a learned potential, and not DFT (76 atoms): 14 s on one shared H100.", "rev-vdW-DF2 force constants of an adsorbate by finite differences in our DFT code, 2 runs (76 atoms): 1,135 to 1,977 s each on 16 vCPUs (AMD EPYC, Intel Xeon)."]}